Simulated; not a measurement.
{"formula": "Fe2CoB2", "space_group": "P4/mbm", "property": "plasma frequency and Fermi velocity", "method": {"name": "r²SCAN", "program": "The DFT code and BoltzTraP2 26.3.1", "known_error": "In our tests on 28 metals, its plasma frequencies missed the measured ones by 13% in the median and were mostly too high, most of all in the magnets Fe and FeSn, at 1.7 and 2.6 times the measured."}, "notes": ["BoltzTraP2 interpolated the bands from 236 irreducible k-points. The sums over the Fermi surface are at 300 K, without spin–orbit coupling. The plasma frequency is Drude's, unscreened. All electrons are taken to have one mean free path λ, which isn't calculated. Correlations that make electrons heavier are left out.", "These are the figures of the magnetic order that is given, and can change much with that order.", "The remaining notes are on the crystal's structure and ground state.", "r²SCAN puts the magnetic metals Cr, Fe and Co too low in energy beside many of their compounds, so one that has been made can seem unstable, most of all where that element is among its competing phases.", "r²SCAN can give a metal moments that are too large, or that the real one lacks, and can choose the wrong order."], "structure": {"cell": {"a": 5.461, "c": 2.908}, "sites": [["Fe", "4g", 0.1742, 0.6742, 0], ["Co", "2b", 0, 0, 0.5], ["B", "4h", 0.3833, 0.8833, 0.5]], "relaxed_in": "r²SCAN", "starting_structure": "a calculated one from the Alexandria database"}, "values": {"plasma_frequency_eV": 4.59, "rms_fermi_velocity_1e5_m_per_s": 3.64, "resistivity_times_mean_free_path_1e-16_ohm_m2": 10.6, "lowest_plasma_frequency_eV": 4.17, "highest_plasma_frequency_eV": 5.34, "resistivity_times_mean_free_path_along_best_axis_1e-16_ohm_m2": 7.98, "resistivity_times_mean_free_path_along_worst_axis_1e-16_ohm_m2": 12.6, "spin_polarisation_of_current_percent": 54}, "ground_state": {"method": "r²SCAN", "program": "dft", "energy_above_hull_meV_per_atom": 27, "magnetic_order": "ferromagnetic"}, "notes_on_the_results": {"notes": ["The plasma frequency is 4.17 eV in the ab plane and 5.34 along c, with a root mean square of 4.59.", "The resistivity times λ is 12.6 × 10⁻¹⁶ Ω m² in the ab plane and 7.98 along c, with a harmonic mean of 10.6.", "The mean plasma frequency is 4.03 eV for the majority spin and 2.19 eV for the minority spin, which add in squares. In these sums the two spins have 0.14 and 0.39 states per eV and atom, with root-mean-square velocities of 6.19 and 2.03 × 10⁵ m/s. With one relaxation time, the current's spin polarisation is 54%, in favour of the majority spin."]}, "run_times": {"this_property": ["r²SCAN single point with band energies, 3 runs (10 atoms, 980 k-points, spin-polarised): from 12 s (bands at 96 k-points) to 17 s (bands at 320 k-points) on 16 vCPUs (AMD EPYC), summing to 44 s.", "BoltzTraP2, band interpolation and Boltzmann transport, 2 runs (10 atoms, 13 bands): 10 s (236 irreducible k-points) and 12 s (96 irreducible k-points) on 4 vCPUs (Intel Xeon).", "Together these used 13 vCPU-minutes."]}}